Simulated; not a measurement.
{"formula": "Mg2FeH6", "space_group": "Fm-3m", "property": "lattice thermal conductivity", "of": {"temperature_K": 300}, "method": {"name": "the phonons' Boltzmann equation with three-phonon, four-phonon and isotope scattering, and wave-like tunnelling between branches, on forces from r²SCAN", "program": "The DFT code, phono3py 4.13 and FourPhonon 1.3, with our own scripts for the force constants", "known_error": "In our test of r²SCAN near 300 K on 7 crystals with such strongly damped phonons, it was typically a factor of 1.4 from the measured value, and mostly too low. None of those was a metal or a magnet, or held hydrogen."}, "notes": ["The conductivity is a mean over directions, for the perfect lattice as it is at 0 K, whether or not that survives to this temperature.", "The force constants were fitted to the forces in 56 randomly displaced supercells, with Born charges found by perturbation theory with r²SCAN.", "The strongest bonds set the cubic forces' share, which says little of a loosely held atom.", "The carriers' medians are weighted by the heat that each mode carries, and that of the free path needn't be the product of the other two. These medians follow whichever modes still carry the heat, so more scattering can raise them.", "Branches are counted from the lowest at each wavevector.", "The phonons' mesh has 1,331 wavevectors, and a listed mode's share of the heat is that of all its equivalent wavevectors together. The modes nearest Γ also stand for the longer waves that the mesh misses, so their shares, and those of the lowest frequencies, depend on the mesh. The four-phonon rates are sampled at random, so the lifetime and share of a mode that is scattered mostly that way can be far off.", "Tunnelling between branches is in the conductivity, and is left out of the shares of the heat and of the medians.", "Hydrogen's zero-point motion is large, and its effect on the force constants is left out. In our test, r²SCAN gave LiH 1.5 times its measured conductivity, and NaH 3 times a pressed pellet's.", "Wavevectors q are in the reciprocal axes of the conventional cell.", "The remaining notes are on the crystal's structure and ground state.", "The gap in r²SCAN is typically 20 to 30% too narrow, by our tests."], "caution": "Some of these results are doubtful; see the notes after them.", "values": {"conductivity_W_per_m_K": 7.5, "isotopically_pure_conductivity_W_per_m_K": 7.6, "conductivity_in_100_nm_grains_W_per_m_K": 6.2, "frequency_below_which_heat_is_carried_in_100_nm_grains_cm-1": {"50%": 147, "90%": 301}, "percent_of_heat_by_the_lowest_three_branches_in_100_nm_grains": 71, "lattice_thermal_diffusivity_mm2_per_s": 2.8, "isochoric_heat_capacity_MJ_per_m3_K": 2.71, "heat_carriers": {"median_free_path_nm": 12, "median_speed_km_per_s": 4.3, "median_lifetime_ps": 2.6, "percent_of_heat_capacity_that_carries_half_the_heat": 2.8}, "frequency_below_which_heat_is_carried_cm-1": {"50%": 130, "90%": 285}, "percent_of_heat_by_frequency_cm-1": {"0 to 50": 13, "50 to 100": 21, "100 to 150": 25, "150 to 200": 16, "200 to 250": 10, "250 to 300": 6, "300 to 350": 3, "350 to 400": 2, "over 400": 3}, "percent_of_heat_by_branch": {"1": 20, "2": 36, "3": 19, "4": 2, "5": 3, "6": 3, "7 to 27": 17}, "modes_that_carry_the_most_heat": [{"branch": 2, "at": "q = (1/11, 1/11, 1/11)", "equivalent_wavevectors": 8, "frequency_cm-1": 40, "speed_km_per_s": 4.8, "lifetime_ps": 22, "percent_of_heat": 5.1}, {"branch": 1, "at": "q = (1/11, 1/11, 1/11)", "equivalent_wavevectors": 8, "frequency_cm-1": 40, "speed_km_per_s": 4.8, "lifetime_ps": 22, "percent_of_heat": 5.1}, {"branch": 2, "at": "q = (2/11, 2/11, 0)", "equivalent_wavevectors": 12, "frequency_cm-1": 67, "speed_km_per_s": 4.8, "lifetime_ps": 18, "percent_of_heat": 4.8}, {"branch": 2, "at": "q = (3/11, 1/11, 1/11)", "equivalent_wavevectors": 24, "frequency_cm-1": 76, "speed_km_per_s": 4.7, "lifetime_ps": 6.0, "percent_of_heat": 2.8}, {"branch": 2, "at": "q = (3/11, 3/11, 1/11)", "equivalent_wavevectors": 24, "frequency_cm-1": 100, "speed_km_per_s": 4.3, "lifetime_ps": 7.1, "percent_of_heat": 2.5}, {"branch": 3, "at": "q = (3/11, 1/11, 1/11)", "equivalent_wavevectors": 24, "frequency_cm-1": 119, "speed_km_per_s": 6.9, "lifetime_ps": 2.4, "percent_of_heat": 2.5}, {"branch": 3, "at": "q = (1/11, 1/11, 1/11)", "equivalent_wavevectors": 8, "frequency_cm-1": 63, "speed_km_per_s": 7.5, "lifetime_ps": 4.2, "percent_of_heat": 2.4}, {"branch": 2, "at": "q = (5/11, 3/11, 1/11)", "equivalent_wavevectors": 48, "frequency_cm-1": 131, "speed_km_per_s": 4.0, "lifetime_ps": 3.7, "percent_of_heat": 2.2}], "heat_capacity_weighted_anharmonic_linewidth_percent_of_frequency": 6.8, "that_linewidth_without_four_phonon_scattering_percent": 2.7, "cubic_forces_at_classical_thermal_displacements_percent_of_harmonic": 18, "four_phonon_percent_of_heat_carrying_phonons_scattering": 16, "tunnelling_percent_of_conductivity": 7}, "structure": {"cell": {"a": 6.359}, "sites": [["Mg", "8c", 0.25, 0.25, 0.25], ["Fe", "4a", 0, 0, 0], ["H", "24e", 0.243, 0, 0]], "relaxed_in": "r²SCAN", "starting_structure": "a measured one, of the deuterated compound, from the Crystallography Open Database"}, "ground_state": {"method": "r²SCAN", "program": "dft", "energy_above_hull_meV_per_atom": 0, "magnetic_order": "none"}, "notes_on_the_results": {"notes": ["The conductivity would be 32% higher without four-phonon scattering, and 2% lower in the relaxation-time approximation. The rise without four-phonon scattering is more than those collisions' share suggests, partly since it rests on modes with little other scattering, which are sampled coarsely.", "Our own correction for the longest sound waves, which phono3py's mesh samples poorly, gives 9% of the conductivity.", "The grains' walls are taken to scatter every phonon. The conductivity in grains includes 0.50 W/(m K) of tunnelling, which was calculated again with the walls' scattering added to the modes' widths.", "Tunnelling isn't calculated again for the mean values without four-phonon scattering and with one isotope of each element, but is held at 0.50 W/(m K).", "By the fitted force constants, the lowest optical mode at Γ is 200 cm⁻¹, with 100% of its kinetic energy on H; and the lowest mode of the waves that double the cell, at L, is 154 cm⁻¹, moving the atoms mostly across the wavevector, with 68% of its kinetic energy on Fe and 26% on Mg. A mode can be low because its atoms are heavy, so these shares needn't show which atom is held most loosely.", "At 300 K its phonons are strongly damped. Heat then also shifts their frequencies, which is left out, and can change the value by a third or more.", "The widths and the four-phonon share may be too high, and the conductivity too low, since the crystal has stiff bonds, with phonons up to 1997 cm⁻¹, and where such bonds swing, as in a molecular ion, this method can overstate four-phonon scattering.", "A separate calculation of its harmonic spectrum, by frozen waves, found no imaginary mode at its own wavevectors."]}, "run_times": {"this_property": ["Drawing of randomly displaced supercells: 1 s on 4 vCPUs (AMD EPYC).", "r²SCAN single point, 30 runs: from 9 s (27 atoms, 32 k-points) to 22 s (36 atoms, 32 k-points) on 4 vCPUs (AMD EPYC), summing to 6.7 min.", "r²SCAN single point, 30 runs: from 5 s (27 atoms, 75 k-points) to 12 s (45 atoms, 50 k-points) on 16 vCPUs, summing to 3.8 min.", "r²SCAN DFPT permittivity and Born charges with their ground state (9 atoms, 6×6×6 k-mesh, further k-points of its own for the field's response): 14 s on 4 vCPUs (AMD EPYC).", "phono3py and FourPhonon, phonon Boltzmann transport with three-phonon scattering and randomly sampled four-phonon processes, after a fit of force constants to given forces (9 atoms, 1,331 three-phonon q-points): 63 s on 16 vCPUs (Intel Xeon).", "Together these used 1.7 vCPU-hours."]}}